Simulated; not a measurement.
{"formula": "LiPr2IrO6", "space_group": "P2_1/c", "property": "band gap", "method": {"name": "HSE06, without phonons or spin–orbit coupling", "program": "our DFT code", "known_error": "In our one test on a magnet of a 4d or 5d metal HSE06's gap was about 2 eV wider than the measured one, and in 44 magnetic insulators of 3d metals it missed by 0.7 eV on average."}, "notes": ["Whether the gap is direct is judged in the zone of the magnetic cell, which is twice as large as the crystal's primitive cell and folds its bands.", "Real 4f levels can lie within the gap, and absorb light below it.", "Spin–orbit coupling, which is left out, may change this gap.", "An atomic sphere holds only a third to three quarters of a 4d or 5d ion's spin.", "The remaining notes are on the crystal's structure and ground state.", "Pr is calculated as trivalent, with its 4f electrons held in the core, so their moment and levels are left out. Its PAW file is pslibrary's, regenerated with an added f projector that was set by agreement with VASP.", "Pr's filled 4f level can really lie above the anions' bands, and narrow the gap greatly. Pr₂O₃'s measured optical gap is 3.9 eV (quoted by Boust et al., arXiv:2110.00400), while in our test HSE06 gave 5.3 with Pr's 4f shell frozen.", "The ground state's values with spin–orbit coupling are our DFT code's without it, plus the changes that VASP finds in r²SCAN, since our DFT code can't add it with our PAW files that hold 4f electrons in the core.", "The magnetic orders were compared without spin–orbit coupling, which is strong on Ir, and can change which is lowest.", "r²SCAN can choose the wrong magnetic order, or give one to a crystal that really has none."], "caution": "Some of these results are doubtful; see the notes after them.", "structure": {"cell": {"a": 5.446, "b": 5.708, "c": 9.432, "beta": 123.65}, "sites": [["Li", "2a", 0, 0, 0], ["Pr", "4e", 0.2316, 0.0639, 0.7459], ["Ir", "2d", 0.5, 0, 0.5], ["O", "4e", 0.1586, 0.1942, 0.4537], ["O", "4e", 0.2726, 0.7183, 0.4558], ["O", "4e", 0.3367, 0.0221, 0.2524]], "relaxed_in": "r²SCAN", "starting_structure": "a measured one from the Crystallography Open Database"}, "values": {"band_gap_eV": 1.56, "gap_type": "indirect, but nearly direct", "least_direct_gap_eV": 1.57, "band_gap_with_spin_orbit_eV": null, "sizes_of_the_largest_moments_within_atomic_spheres_μB": {"Ir": 0.89, "O": 0.18}}, "ground_state": {"method": "r²SCAN", "program": "our DFT code", "energy_above_hull_meV_per_atom": 0, "band_gap_eV": 0.35, "band_gap_with_spin_orbit_eV": 0.37, "magnetic_order_without_4f_moments": "antiferromagnetic"}, "notes_on_the_results": {"notes": ["HSE06 can hold up moments and open a false gap in a compound of a 4d or 5d metal that is really a metal, as many ruthenates and molybdates are.", "HSE06 with spin–orbit coupling isn't set up here for magnets. The change that the coupling makes in VASP's r²SCAN would leave a gap of 1.58 eV, but what it does to this partly filled shell there needn't hold in HSE06.", "The remaining notes are on the crystal's structure and ground state.", "The ground state's band edges weren't searched for again with spin–orbit coupling, so its gap with that may be too wide.", "By the formula's charges, its Ir has four 5d electrons, and in an octahedron spin–orbit coupling usually leaves such an ion with no moment (J = 0). So the real crystal may well have no moments on Ir, and no order of them. In our tests K₂OsBr₆ and Ba₂YIrO₆ kept their moments even with the coupling, though both are really non-magnetic (Warzanowski et al., doi:10.1103/PhysRevB.108.125120, 2023; and Hammerath et al., arXiv:1707.06027, 2017)."]}, "run_times": {"this_property": ["Our DFT code, HSE06 single point with band energies (40 atoms, 16 k-points, bands at 5 k-points, spin-polarised): 22 min on 16 vCPUs (AMD EPYC)."]}}